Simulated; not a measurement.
{"formula": "Na3Tl3AgCl8", "space_group": "C2/m", "property": "electric field gradients and quadrupole couplings", "method": {"name": "r²SCAN+rVV10", "program": "dft", "known_error": "In our tests on 74 crystals, none a known magnet or with a U, 83 quadrupole couplings lay typically 10% from the measured ones, but small ones can be far off, and in four salts with nearly degenerate d orbitals Fe's Mössbauer splittings were mostly 1.6 to 3 times too large."}, "notes": ["The gradients are for atoms at rest. Vzz is the tensor's principal value of largest size. A coupling is the size of eQVzz/h, for the isotope's tabulated quadrupole moment Q (Stone, IAEA, INDC(NDS)-0833, 2021). A site's number counts its element's sites in the structure's order.", "Spin–orbit coupling is left out, which can move the gradients at and beside Tl. In our tests it moved some heavy elements' by next to nothing, and Bi's in Bi₂Se₃ by over half.", "We haven't compared a gradient at Tl1 and Tl2 with measurement, so the known error doesn't cover it.", "The gradients are those of the magnetic state, whose order, uneven filling of the orbitals or slight distortion can give a site a gradient or an asymmetry that the structure's symmetry forbids. Where it makes a site's atoms differ, the largest is given. An NQR line leaves out the hyperfine field of that order, which would split it.", "The remaining notes are on the crystal's structure and ground state.", "Without a U, the gap in r²SCAN+rVV10 of a compound with moments on an open d shell can be several times too narrow.", "r²SCAN+rVV10 can choose the wrong magnetic order, or give one to a crystal that really has none."], "caution": "The crystal's structure or ground state is in some doubt; see the notes after the results.", "values": {"sites": {"Na1": {"Vzz_1e21_V_per_m2": 0.175, "asymmetry": 0.24, "isotope": "23Na", "quadrupole_coupling_size_MHz": 0.441, "highest_NQR_line_MHz": 0.223}, "Na2": {"Vzz_1e21_V_per_m2": 0.46, "asymmetry": 0.49, "isotope": "23Na", "quadrupole_coupling_size_MHz": 1.15, "highest_NQR_line_MHz": 0.598}, "Tl1": {"Vzz_1e21_V_per_m2": -8.36, "asymmetry": 0.02}, "Tl2": {"Vzz_1e21_V_per_m2": -9.72, "asymmetry": 0.62}, "Ag": {"Vzz_1e21_V_per_m2": 14.3, "asymmetry": 0.06}, "Cl1": {"Vzz_1e21_V_per_m2": 1.49, "asymmetry": 0.56, "Vzz_axis": "at 61° to its shortest bond (to Na)", "isotope": "35Cl", "quadrupole_coupling_size_MHz": 2.95, "highest_NQR_line_MHz": 1.55}, "Cl2": {"Vzz_1e21_V_per_m2": 13.5, "asymmetry": 0.09, "Vzz_axis": "towards a neighbouring Ag", "isotope": "35Cl", "quadrupole_coupling_size_MHz": 26.6, "highest_NQR_line_MHz": 13.3}, "Cl3": {"Vzz_1e21_V_per_m2": 4.64, "asymmetry": 0.36, "Vzz_axis": "towards a neighbouring Ag", "isotope": "35Cl", "quadrupole_coupling_size_MHz": 9.16, "highest_NQR_line_MHz": 4.68}}}, "structure": {"cell": {"a": 13.766, "b": 8.075, "c": 8.687, "beta": 121.9}, "sites": [["Na", "2a", 0, 0, 0], ["Na", "4e", 0.25, 0.25, 0], ["Tl", "2d", 0, 0.5, 0.5], ["Tl", "4f", 0.25, 0.25, 0.5], ["Ag", "2b", 0, 0.5, 0], ["Cl", "4i", 0.2361, 0, 0.2082], ["Cl", "4i", 0.29, 0, 0.8139], ["Cl", "8j", 0.0134, 0.2555, 0.7943]], "relaxed_in": "r²SCAN+rVV10", "starting_structure": "a calculated one from the Alexandria database"}, "ground_state": {"method": "r²SCAN+rVV10", "program": "dft", "energy_above_hull_meV_per_atom": 82, "magnetic_order": "antiferromagnetic"}, "notes_on_the_results": {"notes": ["By Löwdin's projections, Cl1's p orbital along the axis of Vzz holds 1.85 electrons, and the two across it 1.88 each on average; Cl2's p orbital along the axis of Vzz holds 1.70 electrons, and the two across it 1.90 each on average; Cl3's p orbital along the axis of Vzz holds 1.84 electrons, and the two across it 1.88 each on average. These counts move charge from anions to cations, so they compare only between sites with like neighbours, and to about 0.03 electron. In our tests an imbalance of under 0.2 electron followed the gradient poorly.", "The remaining notes are on the crystal's structure and ground state.", "The ground state's band edges weren't searched for again with spin–orbit coupling, so its gap with that may be too wide."]}, "run_times": {"this_property": ["r²SCAN+rVV10 single point with electric field gradients (30 atoms, 120 k-points, spin-polarised): 3.0 min on 16 vCPUs (Intel Xeon).", "r²SCAN+rVV10 single point (30 atoms, 120 k-points, spin-polarised): 86 s on 16 vCPUs (AMD EPYC).", "Together these used 71 vCPU-minutes."]}}